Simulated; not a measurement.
{"formula": "Rb3LuCl6", "space_group": "R-3", "property": "effective masses", "method": {"name": "r²SCAN+rVV10 without spin–orbit coupling or phonons, as the bare bands' conductivity masses, averaged over each edge's carriers at 300 K", "program": "The DFT code and BoltzTraP2 26.3.1", "known_error": "We have no test on bands as narrow as its holes', whose masses depend strongly on the functional, and whose real carriers often hop as small polarons, while in our tests the electrons' masses of 12 semiconductors were 8% off HSE06's."}, "notes": ["A carrier's mass is the harmonic mean over directions.", "The distance to the next band is the least at one k-point, among the states within 0.1 eV of the edge.", "The remaining notes are on the crystal's structure and ground state.", "The gap of a halide in r²SCAN+rVV10 is typically 25 to 35% too narrow, by our tests."], "structure": {"cell": {"a": 8.02, "c": 17.929}, "sites": [["Rb", "3a", 0, 0, 0], ["Rb", "6c", 0, 0, 0.2642], ["Lu", "3b", 0, 0, 0.5], ["Cl", "18f", 0.0441, 0.282, 0.5831]], "relaxed_in": "r²SCAN+rVV10", "starting_structure": "a calculated one from the Alexandria database"}, "values": {"electron_mass_mₑ": 0.5, "electron_masses_by_direction_mₑ": {"in the ab plane": 0.48, "along c": 0.54}, "electron_density_of_states_mass_mₑ": 0.49, "effective_density_of_conduction_states_at_300_K_per_cm3": 8.5e+18, "conduction_bottom_at": "Γ", "distance_to_the_next_conduction_band_eV": 0.58, "hole_mass_mₑ": 10, "hole_masses_by_direction_mₑ": {"in the ab plane": 12, "along c": 8.3}, "hole_density_of_states_mass_mₑ": 11, "effective_density_of_valence_states_at_300_K_per_cm3": 8.5e+20, "valence_top_at": "Γ", "distance_to_the_next_valence_band_eV": 0.0}, "ground_state": {"method": "r²SCAN+rVV10", "program": "dft", "energy_above_hull_meV_per_atom": 35, "magnetic_order": "none"}, "notes_on_the_results": {"notes": ["The remaining notes are on the crystal's structure and ground state.", "The crystal lies 35 meV per atom above another structure of this formula, one from the Materials Project in space group C2/c."]}, "run_times": {"this_property": ["r²SCAN+rVV10 single point with band energies (10 atoms, 3×3×3 k-mesh, bands at 30 k-points): 17 s on 4 vCPUs (Intel Xeon).", "r²SCAN+rVV10 single point with band energies, 4 runs (10 atoms, 3×3×3 k-mesh): from 12 s (bands at 223 k-points) to 16 s (bands at 192 k-points) on 16 vCPUs (Intel Xeon), summing to 57 s.", "BoltzTraP2, band interpolation and Boltzmann transport (10 atoms, 10 bands, 413 irreducible k-points): 5 s on 4 vCPUs (AMD EPYC).", "Together these used 17 vCPU-minutes."]}}